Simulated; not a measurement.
{"formula": "LiInRh4O8", "space_group": "F-43m", "property": "phonon spectrum", "method": {"name": "harmonic phonons by finite displacements in r²SCAN", "program": "The DFT code for the forces and phonopy 4.13 for the interpolation, with our own scripts for the force constants and sums", "known_error": "In our tests of r²SCAN on insulators without moments, the highest optical frequency at Γ, without any longitudinal shift, was typically 1.3% from the measured one (91 crystals) and the entropy at 298 K 1.2% (62), with nine in ten within about 6 and 4%, but one soft polar mode was 30% too low."}, "notes": ["The force constants are from frozen waves at 3 distinct wavevectors, on a superlattice that is at least 12 Å across.", "The LO–TO splitting is from Born charges and ε∞ found by perturbation theory with r²SCAN.", "The optical frequencies at Γ are without the shift of the longitudinal modes.", "The sums over the modes are given whether or not the crystal survives to each temperature, and leave out anharmonicity and thermal expansion.", "An instability between the calculated wavevectors could be missed, as could a weak one to a uniform strain.", "The Debye temperature is that of a Debye spectrum with the same mean frequency, and can lie far from the usual one, which rests on the sound waves.", "The dispersion's lines are in the reciprocal axes of the conventional cell, and run from Γ up to the wave that doubles the primitive cell. A point with * is interpolated, which is least sure for the lowest branches, and can make a real mode imaginary. At ζ = 0 the longitudinal modes have their shift for that direction.", "The remaining notes are on the crystal's structure and ground state.", "The gap of an oxide of Zn, Cd, In or tetravalent Sn in r²SCAN is often half the real one."], "structure": {"cell": {"a": 8.648}, "sites": [["Li", "4a", 0, 0, 0], ["In", "4c", 0.25, 0.25, 0.25], ["Rh", "16e", 0.6272, 0.6272, 0.6272], ["O", "16e", 0.3885, 0.3885, 0.3885], ["O", "16e", 0.8615, 0.8615, 0.8615]], "relaxed_in": "r²SCAN", "starting_structure": "a calculated one from the Materials Cloud three-dimensional crystals database, as copied in the data set Massive Atomic Diversity"}, "values": {"has_imaginary_modes": false, "highest_frequency_cm-1": 631, "optical_frequencies_at_gamma_cm-1": [156, 156, 156, 177, 177, 177, 279, 279, 279, 283, 283, 329, 329, 329, 380, 443, 443, 448, 448, 448, 480, 480, 480, 482, 482, 483, 483, 483, 510, 510, 510, 542, 542, 542, 546, 599, 599, 599, 626], "highest_longitudinal_frequency_at_gamma_cm-1": 630, "frequencies_at_zone_boundary_cm-1": {"L": [80, 80, 121, 121, 149, 159, 176, 200, 200, 230, 230, 235, 280, 280, 315, 326, 326, 355, 432, 434, 434, 452, 452, 480, 480, 497, 498, 498, 500, 500, 504, 520, 520, 529, 537, 537, 565, 569, 595, 595, 619, 630], "X": [106, 106, 118, 118, 148, 188, 193, 193, 211, 219, 221, 221, 232, 305, 318, 323, 323, 331, 424, 432, 446, 450, 450, 470, 489, 489, 498, 500, 500, 506, 508, 514, 514, 532, 545, 545, 552, 566, 596, 596, 607, 629]}, "dispersion_cm-1": {"(ζ, 0, 0)": {"ζ = 0": [0, 0, 0, 156, 156, 160, 177, 177, 177, 279, 279, 279, 283, 283, 329, 329, 337, 380, 443, 443, 448, 448, 448, 480, 480, 480, 482, 482, 483, 483, 483, 510, 510, 531, 542, 542, 546, 576, 599, 599, 626, 630], "ζ = 1/2*": [57, 57, 105, 145, 145, 152, 182, 182, 189, 255, 255, 256, 265, 295, 323, 323, 331, 354, 433, 438, 438, 447, 447, 478, 487, 487, 490, 499, 500, 500, 501, 507, 507, 535, 544, 544, 544, 571, 597, 597, 620, 630], "ζ = 1": [106, 106, 118, 118, 148, 188, 193, 193, 211, 219, 221, 221, 232, 305, 318, 323, 323, 331, 424, 432, 446, 450, 450, 470, 489, 489, 498, 500, 500, 506, 508, 514, 514, 532, 545, 545, 552, 566, 596, 596, 607, 629]}, "(ζ, ζ, 0)": {"ζ = 0": [0, 0, 0, 156, 156, 160, 177, 177, 177, 279, 279, 279, 283, 283, 329, 329, 337, 380, 443, 443, 448, 448, 448, 480, 480, 480, 482, 482, 483, 483, 483, 510, 510, 531, 542, 542, 546, 576, 599, 599, 626, 630], "ζ = 1/2*": [75, 80, 126, 138, 143, 164, 173, 180, 203, 213, 243, 270, 273, 276, 317, 322, 325, 346, 428, 437, 440, 451, 453, 478, 481, 489, 490, 498, 501, 509, 512, 513, 517, 531, 539, 546, 552, 569, 594, 596, 617, 630], "ζ = 1": [106, 106, 118, 118, 148, 188, 193, 193, 211, 219, 221, 221, 232, 305, 318, 323, 323, 331, 424, 432, 446, 450, 450, 470, 489, 489, 498, 500, 500, 506, 508, 514, 514, 532, 545, 545, 552, 566, 596, 596, 607, 629]}, "(ζ, ζ, ζ)": {"ζ = 0": [0, 0, 0, 156, 156, 160, 177, 177, 177, 279, 279, 279, 283, 283, 329, 329, 337, 380, 443, 443, 448, 448, 448, 480, 480, 480, 482, 482, 483, 483, 483, 510, 510, 531, 542, 542, 546, 576, 599, 599, 626, 630], "ζ = 1/4*": [42, 42, 98, 145, 145, 162, 168, 186, 186, 255, 255, 268, 284, 284, 324, 327, 327, 365, 435, 435, 439, 451, 451, 479, 479, 488, 490, 490, 495, 499, 499, 512, 512, 537, 540, 540, 548, 575, 597, 597, 623, 630], "ζ = 1/2": [80, 80, 121, 121, 149, 159, 176, 200, 200, 230, 230, 235, 280, 280, 315, 326, 326, 355, 432, 434, 434, 452, 452, 480, 480, 497, 498, 498, 500, 500, 504, 520, 520, 529, 537, 537, 565, 569, 595, 595, 619, 630]}}, "density_of_states": {"bin_width_cm-1": 40, "percent_of_modes": [0, 2, 3, 7, 8, 5, 6, 4, 7, 0, 6, 9, 20, 10, 7, 5]}, "mean_frequency_cm-1": 386, "mean_frequency_by_element_cm-1": {"Li": 325, "In": 165, "Rh": 259, "O": 485}, "debye_temperature_of_the_mean_frequency_K": 741, "widest_gap_cm-1": 44, "branch_groups": [{"branches": 18, "range_cm-1": [0, 380], "kinetic_energy_percent": {"Rh": 55, "Li": 16, "In": 16, "O": 13}}, {"branches": 5, "range_cm-1": [424, 456], "kinetic_energy_percent": {"O": 85, "Rh": 14}}, {"branches": 15, "range_cm-1": [470, 576], "kinetic_energy_percent": {"O": 91}}, {"branches": 2, "range_cm-1": [594, 599], "kinetic_energy_percent": {"O": 95}}, {"branches": 2, "range_cm-1": [607, 631], "kinetic_energy_percent": {"O": 95}}], "zero_point_energy_meV_per_atom": 71.9, "vibrational_free_energy_meV_per_atom": {"50 K": 72, "100 K": 71, "200 K": 64, "298 K": 50, "600 K": -26, "1000 K": -182}, "vibrational_entropy_J_per_K_mol_atoms": {"50 K": 0.8, "100 K": 3.3, "200 K": 10.0, "298 K": 16.4, "600 K": 31.2, "1000 K": 43.3}, "isochoric_heat_capacity_J_per_K_mol_atoms": {"50 K": 1.9, "100 K": 5.9, "200 K": 13.8, "298 K": 18.4, "600 K": 23.0, "1000 K": 24.2}, "isochoric_specific_heat_at_298_K_J_per_g_K": 0.39, "mean_on_site_force_constant_N_per_m": {"Li": 44, "In": 253, "Rh": 508, "O": 234}, "rms_displacement_along_one_axis_at_298_K_Å": {"Li": 0.115, "In": 0.07, "Rh": 0.058, "O": 0.073}, "rms_displacement_along_one_axis_at_0_K_Å": {"Li": 0.088, "In": 0.033, "Rh": 0.029, "O": 0.05}}, "ground_state": {"method": "r²SCAN", "program": "dft", "energy_above_hull_meV_per_atom": 5, "magnetic_order": "none"}, "notes_on_the_results": {"notes": ["The zone's boundary is listed only where a wave doubles the cell. The softest mode there has 56% of its kinetic energy on Rh, 25% on In and 19% on O, and moves the atoms mostly across the wavevector. In moves furthest."]}, "run_times": {"this_property": ["r²SCAN single point (14 atoms, 8×8×8 k-mesh): 11 s on 4 vCPUs (AMD EPYC).", "r²SCAN single point, 24 runs: from 19 s (14 atoms, 8×8×8 k-mesh) to 72 s (28 atoms, 256 k-points) on 16 vCPUs (AMD EPYC), summing to 17 min.", "r²SCAN DFPT permittivity and Born charges with their ground state (14 atoms, 5×5×5 k-mesh, further k-points of its own for the field's response): 21 s on 16 vCPUs (AMD EPYC).", "phonopy, phonon spectrum and thermal properties from given force constants (14 atoms): 3 s on 4 vCPUs (AMD EPYC).", "phonopy, phonon density of states from given force constants (14 atoms): 2 s on 4 vCPUs (AMD EPYC).", "phonopy, phonon dispersion from given force constants (14 atoms): 2 s on 4 vCPUs (AMD EPYC).", "Together these used 4.6 vCPU-hours."]}}